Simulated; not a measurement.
{"material": "amorphous Al₂O₃", "defect": "Mg in place of Al", "method": "These results are calculated by density functional theory, in the hybrid HSE06 unless a key names another functional. The film is modelled by 6 periodic cells, with no surface, which were chosen from 8 for a low energy and a wide gap. First the learned potential PET-MAD-S 1.6 quenched them from the melt at about 60 K/ps, with springs to keep hot anions from pairing. r²SCAN then aged each by keeping whichever of over 100 local disturbances lowered it, and r²SCAN+rVV10 relaxed it to zero stress. Plain r²SCAN then relaxed its atoms once more. Each site is a random Al atom of a cell. The film only relaxes about the defect, and isn't melted or annealed with it, so an impurity that was there during growth may be bonded otherwise. Our plane-wave PAW DFT code relaxed each charge at fixed volume and spin, first in r²SCAN (500 eV) from distorted starts and from the neighbouring charges' structures, and then in HSE06 (450 eV) from the best of those, at the k-point (¼, ¼, ¼), with Γ too for the band edges. Spin–orbit coupling and zero-point motion are left out. Charged cells have Kumagai and Oba's correction, and vertical levels that of Gake et al., both in our own code, with the film's dielectric constants from perturbation theory in r²SCAN, at Γ in one to three of its cells.", "known_error": "In our tests, mostly on vacancies, H and main-group guests in oxides and nitrides, a site's thermodynamic level in HSE06 moved by 0.05 eV in VASP at the same structures (root mean square), by 0.2 in a cell four times as large, and by 0.2 with 60% more starts, which moved a mean of six sites by 0.1. Most hardly moved, and a few by 1 eV or more. Those starts moved HSE06's vertical levels by 0.4 eV, and formation energies in both HSE06 and r²SCAN by 0.2, apart from two sites in Si₃N₄. Where we compared them, HSE06's gaps of such cells lay from about 1.5 eV under measured ones (SiO₂ and AlN) to about 1 over (Nb₂O₅), so whether a level near an edge is in a real film's gap isn't settled.", "check_against_measurements": "In HSE06, eleven vertical levels in amorphous oxides were 0.9 eV from measured absorption, photoemission and detrapping energies (root mean square), which misses our bar of 0.6, though an absorption also has the attraction that these leave out. The error in a change was 1.2 eV, against 2.1 for predicting none. HSE06's thermodynamic levels in two silicate glasses failed against redox potentials in melts: under 80% of pairs were in order, and changes were worse than predicting none. A melt compensates each charge and these cells don't, and the errors follow the defect's charge, by about 1 eV for each unit.", "definitions": "A level is the Fermi level at which two relaxed charges are equal in energy, whatever barrier lies between them. A vertical level keeps the atoms of its first charge, and has no attraction between electron and hole. Each method's edges are its own highest filled and lowest empty levels of the same cell with nothing added. They can be tail states, and they and the film's own traps can lie on the miscoordinated atoms that a fast quench leaves. U is the level at which a charge gains an electron less that at which it loses one. It is given only at sites where every carrier is on or beside the defect, and the spin on the Mg changes in both steps with no bond between anions made or broken, so its mean needn't be the difference of the mean levels. A carrier counts as spread if under about half of it lies in a sphere of 15 atoms' volume. So small a cell can't hold a shallow, hydrogen-like state. A state with no unpaired electron is spin-restricted. Each method has its own state of each charge, which is the lowest that it found, except that one with a spread carrier has to be 0.7 eV lower to count, and one with a carrier trapped elsewhere 0.5 eV. Charges that weren't tried can be lower, as the film itself can trap further carriers. A bond is any contact within 0.45 Å of the covalent radii's sum that no third atom bridges at over 80°. Formation energies have the Fermi level at the method's own valence edge, and exchange atoms with hcp Mg and fcc Al. They leave out what the glass itself gained, where undoing the defect shows a gain. If the Mg held all the change, its formal valence would be the charge plus 3. An atom's spin or share is that in its Voronoi cell.", "charges_tried": ["0", "−1"], "site": "3 of 6", "place_angstrom": [4.87, 0.6, 7.61], "bonds_of_the_Al_that_was_there_in_r2scan": "O at 1.80, O at 1.82, O at 1.86, O at 1.87, O at 2.00 Å", "the_host_cells_atoms_by_number_of_bonds_in_r2scan": {"Al": {"4": 24, "5": 19, "6": 1}, "O": {"2": 4, "3": 59, "4": 3}}, "structure_before_relaxing_made_from_the_r2scan_host": {"lattice_angstrom": [[10.36, -0.039, 0.271], [-0.034, 10.699, -0.003], [0.277, 0.0, 10.578]], "positions_angstrom": {"Al1": [6.64, 3.49, 2.89], "Al2": [2.27, 4.06, 1.76], "Al3": [3.29, 3.56, 9.6], "Al4": [0.26, 8.84, 6.88], "Al5": [3.86, 2.22, 3.16], "Al6": [3.17, 7.87, 3.93], "Al7": [5.97, -0.2, 2.23], "Al8": [10.06, 8.43, 10.14], "Al9": [8.07, 2.17, 9.55], "Al10": [4.71, -0.04, 4.65], "Al11": [8.14, 10.13, 8.16], "Al12": [0.46, 6.26, 5.13], "Al13": [3.46, 5.35, 4.43], "Al14": [5.37, 5.02, 0.51], "Al15": [1.55, 4.8, 7.58], "Al16": [7.13, 4.72, 5.48], "Al17": [10.1, 0.79, 10.67], "Al18": [1.89, 7.46, 0.78], "Al19": [8.29, 7.27, 4.02], "Al20": [7.85, 9.95, 4.78], "Al21": [5.95, 6.98, 3.01], "Al22": [2.87, 0.37, 9.79], "Al23": [0.23, 5.87, 2.11], "Al24": [1.54, 1.74, 7.71], "Al25": [4.91, 2.13, 0.48], "Al26": [2.73, 7.64, 8.69], "Al27": [7.89, 6.03, 0.9], "Al28": [6.01, 8.45, 6.64], "Al29": [8.56, 1.35, 2.71], "Al30": [9.77, 3.57, 4.16], "Al31": [2.48, 9.98, 6.29], "Al32": [5.62, 10.11, 9.77], "Al33": [0.95, 1.42, 2.79], "Al34": [4.57, 7.96, 0.97], "Al35": [2.71, 10.08, 2.18], "Al36": [9.54, 3.67, 7.27], "Al37": [4.51, 5.61, 7.4], "Al38": [10.14, 9.27, 2.44], "Al39": [4.81, 3.06, 5.75], "Al40": [7.15, 7.49, 9.43], "Al41": [9.93, 0.85, 5.75], "Al42": [10.46, 4.06, 10.46], "Al43": [6.22, 3.58, 8.28], "O44": [9.73, 6.1, 3.99], "O45": [8.01, 3.18, 8.09], "O46": [0.76, 10.31, 5.93], "O47": [9.71, 9.16, 8.56], "O48": [5.12, 10.07, 6.33], "O49": [7.03, 6.0, 4.34], "O50": [5.39, 2.39, 2.24], "O51": [5.5, 8.72, 2.36], "O52": [8.98, 8.91, 3.73], "O53": [2.1, 6.56, 4.51], "O54": [1.24, 0.91, 9.28], "O55": [1.8, 3.81, 10.6], "O56": [6.08, 3.57, 4.6], "O57": [1.96, 5.85, 1.54], "O58": [8.75, 4.0, 5.64], "O59": [3.99, 3.88, 0.65], "O60": [2.33, 10.07, 0.54], "O61": [8.89, 0.64, 4.27], "O62": [9.52, 5.29, 1.0], "O63": [4.83, 7.33, 7.3], "O64": [8.72, 0.54, 9.47], "O65": [9.81, 9.76, 0.74], "O66": [3.24, 9.4, 4.8], "O67": [7.5, 0.5, 1.72], "O68": [6.82, 5.84, 10.0], "O69": [4.52, 6.76, 4.11], "O70": [0.61, 4.18, 2.72], "O71": [6.48, 0.24, 8.48], "O72": [6.27, 4.9, 6.99], "O73": [6.35, -0.06, 4.04], "O74": [3.4, 4.04, 3.31], "O75": [10.36, 2.04, 7.15], "O76": [5.26, 6.37, 12.15], "O77": [8.5, 10.51, 6.46], "O78": [2.94, 0.8, 7.09], "O79": [3.82, 1.87, 9.85], "O80": [7.62, 7.09, 2.31], "O81": [2.41, 2.12, 2.14], "O82": [4.13, 1.72, 4.85], "O83": [1.13, 10.33, 2.92], "O84": [2.72, 6.01, 7.96], "O85": [10.08, 7.45, 6.29], "O86": [6.79, 4.61, 1.56], "O87": [3.88, 4.59, 5.97], "O88": [6.04, 8.53, 10.32], "O89": [5.19, 0.34, 0.63], "O90": [4.09, 0.24, 2.92], "O91": [7.08, 8.35, 5.21], "O92": [0.41, 2.14, 4.32], "O93": [2.04, 8.68, 7.39], "O94": [2.98, 8.29, 2.2], "O95": [10.09, 1.34, 1.84], "O96": [8.33, 3.04, 3.17], "O97": [6.45, 2.78, 9.97], "O98": [4.09, 10.17, 8.88], "O99": [7.21, 8.49, 7.98], "O100": [10.36, 4.52, 8.72], "O101": [8.67, 7.4, 10.3], "O102": [3.35, 7.56, -0.3], "O103": [0.7, 4.76, 6.04], "O104": [5.34, 2.32, 7.24], "O105": [2.33, 3.29, 8.04], "O106": [1.25, 7.65, 9.76], "O107": [4.68, 4.48, 8.83], "O108": [9.48, 2.62, 10.47], "O109": [10.73, 7.66, 2.03], "Mg110": [4.87, 0.6, 7.61]}}, "gap_in_hse06_ev": 5.53, "gap_in_r2scan_ev": 4.41, "levels": [{"charges": "0/−1", "above_valence_edge_in_hse06_ev": 0.76, "below_conduction_edge_in_hse06_ev": 4.77, "above_valence_edge_in_r2scan_ev": 0.34, "notes_on_hse06": ["Here the spin changes on the atoms beside the Mg, and hardly on the Mg itself."]}], "vertical_levels": [{"from_charge": "0", "to_charge": "−1", "above_valence_edge_in_hse06_ev": 2.31, "below_conduction_edge_in_hse06_ev": 3.22}], "states_in_hse06": [{"charge": "0", "unpaired_electrons": 1, "carriers": "on or beside the defect", "lowest_of_the_charges_tried_at_fermi_levels": "below 0.76 eV", "formation_energy_in_r2scan_ev": 2.85, "bonds_of_the_added_Mg": "O at 1.93, O at 1.99, O at 2.01, O at 2.09, O at 2.15, O at 2.50 Å", "atoms_with_most_spin": [{"atom": "O71", "spin": 0.72, "from_the_added_atom_angstrom": 2.2, "bonds": "Al at 1.80, Al at 1.91, Mg at 2.15 Å"}, {"atom": "O64", "spin": 0.15, "from_the_added_atom_angstrom": 4.3, "bonds": "Al at 1.76, Al at 1.82, Al at 1.93 Å"}], "other_minima": [{"uncorrected_energy_over_this_in_hse06_ev": -0.49, "unpaired_electrons": 1, "carriers": "some trapped elsewhere in the film"}], "unpaired_electrons_tried_in_either_method": [1], "starts": {"HSE06": 3, "r²SCAN": 10}, "largest_force_ev_per_angstrom": 0.026, "relaxed_positions_of_atoms_that_moved_over_0.15_angstrom": {"Al26": [2.88, 7.75, 8.63], "Al32": [5.46, 9.99, 9.78], "O45": [8.04, 3.34, 8.11], "O71": [6.52, 0.11, 8.54], "O72": [6.29, 5.07, 7.0], "O78": [2.76, 0.82, 7.07], "O98": [3.95, 9.99, 8.91], "O104": [5.46, 2.51, 7.2], "Mg110": [4.69, 0.79, 7.63]}}, {"charge": "−1", "unpaired_electrons": 0, "lowest_of_the_charges_tried_at_fermi_levels": "above 0.76 eV", "formation_energy_in_r2scan_ev": 3.19, "correction_included_in_hse06_ev": 0.21, "bonds_of_the_added_Mg": "O at 1.95, O at 1.97, O at 2.00, O at 2.08, O at 2.17 Å", "unpaired_electrons_tried_in_either_method": [0], "starts": {"HSE06": 2, "r²SCAN": 7}, "largest_force_ev_per_angstrom": 0.02, "relaxed_positions_of_atoms_that_moved_over_0.15_angstrom": {"Al26": [2.93, 7.8, 8.63], "O72": [6.3, 5.05, 7.02], "O98": [3.94, 9.91, 8.94], "O104": [5.45, 2.49, 7.2], "O106": [1.35, 7.78, 9.72]}}]}